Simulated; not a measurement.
{"formula": "PdSeS", "space_group": "C2/m", "property": "orbital make-up of the electronic states", "method": {"name": "r²SCAN, with Löwdin's projections of the states", "program": "our DFT code", "known_error": "In our tests on 61 crystals, our DFT code and VASP agreed within 0.05 eV on a centre and 1 point on a share nine times in ten, but another choice of orbitals often changes a share by 10 to 60% of itself, and typically moves a centre by 0.1 eV, or by 0.3 for an early metal's d and 0.7 for a metal's p."}, "notes": ["Our DFT code projects the states on free atoms' orbitals, made orthogonal by Löwdin's method, and our own script averages over energy, so counts and shares are approximate.", "A shell's centre is the mean energy of the middle 80% of its filled states, over all its element's atoms, and its marks are the means around their 10% and 90% points. Its count includes its share of the bonds, so a formally empty shell has one too.", "Energies are from the Fermi level, and states are counted down to −12 eV, or −17 for Se 4p and S 3p. A shell may have gaps between its marks, so its centre is a mean and needn't be a level. Weight in a distant band can pull a mark far out, and the centre too.", "Densities of states are of both spins, and are converged to about 5%, except beside narrow peaks and in dips. Those at the Fermi level are averaged over about 0.1 eV, so beside a steep edge they take in its tail.", "The rest of the states lies in shells that aren't named, such as most elements' outer s, or in no orbital, as between the atoms. Most metals' empty p shells aren't projected on, so their neighbours' counts and shares take in part of that weight.", "These states are calculated without spin–orbit coupling, which would split Se 4p."], "caution": "The crystal's structure or ground state is in some doubt; see the notes after the results.", "structure": {"cell": {"a": 7.747, "b": 3.562, "c": 9.014, "beta": 97.58}, "sites": [["Pd", "4i", 0.0026, 0, 0.261], ["Se", "4i", 0.3891, 0, 0.8911], ["S", "4i", 0.4083, 0, 0.4039]], "relaxed_in": "r²SCAN", "starting_structure": "a calculated one from the Alexandria database"}, "values": {"filled_shells": {"Pd 4d": {"electrons_per_atom": 8.9, "centre_eV": -3.0, "lower_mark_eV": -5.4, "upper_mark_eV": -1.5}, "Se 4p": {"electrons_per_atom": 4.2, "centre_eV": -3.76, "lower_mark_eV": -6.3, "upper_mark_eV": -1.1}, "S 3p": {"electrons_per_atom": 4.3, "centre_eV": -4.3, "lower_mark_eV": -7.4, "upper_mark_eV": -1.1}}, "states_at_the_fermi_level_per_eV_per_atom": 0.044, "mean_states_per_eV_per_atom_in_ranges_from_the_fermi_level": {"−1.5 to 0 eV": 0.49, "−0.3 to 0 eV": 0.13, "0 to 0.3 eV": 0.031, "0 to 1.5 eV": 0.35}, "shares_at_the_fermi_level_percent": {"S 3p": 42, "Se 4p": 38, "Pd 4d": 13, "the rest": 7}, "states_at_the_fermi_level_per_eV_per_atom_of_its_element": {"Pd 4d": 0.017, "Se 4p": 0.051, "S 3p": 0.056}}, "ground_state": {"method": "r²SCAN", "program": "our DFT code", "energy_above_hull_meV_per_atom": 49, "magnetic_order": "none"}, "notes_on_the_results": {"notes": ["Within 1.5 eV of the Fermi level the density of states, per eV and atom and averaged over about 0.1 eV, is highest (0.89) at −1.00 eV. Within 1.5 eV of the Fermi level it is lowest (0.024) at +0.10 eV.", "The remaining notes are on the crystal's structure and ground state.", "Another structure of this formula, one from the Materials Project in space group P2_12_12_1, lies 40 meV per atom below the crystal.", "The ground state's bands, in r²SCAN, touch or overlap only slightly, and that functional can close a real gap."]}, "run_times": {"this_property": ["Our DFT code, r²SCAN single point with density of states (6 atoms, 484 k-points, 3,200-point k-mesh for the density of states): 20 s on 16 vCPUs (AMD EPYC)."]}}